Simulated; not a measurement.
{"formula": "Ba4As2I", "space_group": "R-3m", "property": "plasma frequency and Fermi velocity", "method": {"name": "r²SCAN+rVV10", "program": "The DFT code and BoltzTraP2 26.3.1", "known_error": "In our tests on 28 metals, its plasma frequencies missed the measured ones by 13% in the median and were mostly too high, most of all in the magnets Fe and FeSn, at 1.7 and 2.6 times the measured."}, "notes": ["BoltzTraP2 interpolated the bands from 198 irreducible k-points. The sums over the Fermi surface are at 300 K, without spin–orbit coupling. The plasma frequency is Drude's, unscreened. All electrons are taken to have one mean free path λ, which isn't calculated. Correlations that make electrons heavier are left out.", "These are the figures of the magnetic order that is given, and can change much with that order."], "caution": "The crystal's structure or ground state is in some doubt; see the notes after the results.", "values": {"plasma_frequency_eV": 1.21, "rms_fermi_velocity_1e5_m_per_s": 3.28, "resistivity_times_mean_free_path_1e-16_ohm_m2": 114, "lowest_plasma_frequency_eV": 0.26, "highest_plasma_frequency_eV": 1.46, "resistivity_times_mean_free_path_along_best_axis_1e-16_ohm_m2": 77.8, "resistivity_times_mean_free_path_along_worst_axis_1e-16_ohm_m2": null}, "structure": {"cell": {"a": 4.773, "c": 49.198}, "sites": [["Ba", "6c", 0, 0, 0.1193], ["Ba", "6c", 0, 0, 0.2837], ["As", "6c", 0, 0, 0.4177], ["I", "3a", 0, 0, 0]], "relaxed_in": "r²SCAN+rVV10", "starting_structure": "a calculated one from the Alexandria database"}, "ground_state": {"method": "r²SCAN+rVV10", "program": "dft", "energy_above_hull_meV_per_atom": 41, "magnetic_order": "ferromagnetic", "kind_of_order_is_decided_in_this_method": false}, "notes_on_the_results": {"notes": ["The plasma frequency is 1.46 eV in the ab plane and 0.26 along c, with a root mean square of 1.21.", "The resistivity times λ is 77.8 × 10⁻¹⁶ Ω m² in the ab plane and 2000 along c, with a harmonic mean of 114. A product of over 999 isn't given as a value, since it is only rough, and the k-mesh's noise can make it far too low.", "The mean plasma frequency is 1.01 eV for the majority spin and 0.65 eV for the minority spin, which add in squares. In these sums the two spins have 0.12 and 0.12 states per eV and atom, with root-mean-square velocities of 3.85 and 2.55 × 10⁵ m/s. With one relaxation time, the current's spin polarisation is 42%, in favour of the majority spin.", "The remaining notes are on the crystal's structure and ground state.", "The magnetic order is undecided, since no order with opposed spins was tried. DFT often gives a metal weak moments that the real one lacks, so this one's may not be real."]}, "run_times": {"this_property": ["r²SCAN+rVV10 single point with band energies, 5 runs (7 atoms, 289 k-points, spin-polarised): from 19 s (bands at 30 k-points) to 79 s (bands at 320 k-points) on 16 vCPUs (Intel Xeon), summing to 3.3 min.", "BoltzTraP2, band interpolation and Boltzmann transport, 3 runs (7 atoms, 5 bands): from 2 s (30 irreducible k-points) to 2 s (198 irreducible k-points) on 4 vCPUs (Intel Xeon), summing to 6 s.", "Together these used 53 vCPU-minutes."]}}